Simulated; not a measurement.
{"formula": "C16H8Ag2F6N2O4", "space_group": "C2/c", "property": "band gap", "method": {"name": "HSE06, without phonons or spin–orbit coupling, but for the values that name the coupling", "program": "dft", "known_error": "In our tests on 80 compounds of Cu or Ag, HSE06 missed the measured gap by 0.35 eV on average, and was usually too narrow."}, "notes": ["Coordinates of k are in the reciprocal axes of the conventional cell."], "structure": {"cell": {"a": 23.949, "b": 5.821, "c": 15.426, "beta": 130.68}, "sites": [["Ag", "8f", 0.1755, 0.2029, 0.1814], ["C", "8f", 0.0102, 0.3072, 0.0587], ["C", "8f", 0.0175, 0.1085, 0.1183], ["C", "8f", 0.0424, 0.0231, 0.3994], ["C", "8f", 0.0604, 0.4192, 0.5186], ["C", "8f", 0.1121, 0.1316, 0.4765], ["C", "8f", 0.1209, 0.3257, 0.5342], ["C", "8f", 0.151, 0.4096, 0.845], ["C", "8f", 0.1967, 0.2976, 0.8174], ["O", "8f", 0.1914, 0.0861, 0.8074], ["O", "8f", 0.2341, 0.4351, 0.8105], ["N", "8f", 0.0688, 0.3897, 0.0751], ["H", "8f", 0.0371, 0.1298, 0.8546], ["H", "8f", 0.0714, 0.0293, 0.1782], ["H", "8f", 0.1585, 0.0628, 0.488], ["H", "8f", 0.1738, 0.4119, 0.592], ["F", "8f", 0.0785, 0.3612, 0.7628], ["F", "8f", 0.1577, 0.3625, 0.3549], ["F", "8f", 0.1718, 0.3251, 0.9436]], "relaxed_in": "r²SCAN+rVV10", "starting_structure": "a measured one from the Crystallography Open Database"}, "values": {"band_gap_eV": 2.4, "gap_type": "direct", "valence_top_at": "zone-boundary point k = (0.5, 0.5, 0)", "conduction_bottom_at": "zone-boundary point k = (0.5, 0.5, 0)", "least_direct_gap_eV": 2.4, "band_gap_with_spin_orbit_eV": 2.36}, "ground_state": {"method": "r²SCAN+rVV10", "program": "dft", "energy_above_hull_meV_per_atom": 271, "band_gap_eV": 1.43, "magnetic_order": "none"}, "notes_on_the_results": {"notes": ["The gap with spin–orbit coupling is HSE06's, less the 0.04 eV that the coupling takes from the gap in r²SCAN on this structure.", "The remaining notes are on the crystal's structure and ground state.", "Its volume ends 5% smaller than in the measured structure from which it began. The calculation leaves out thermal and zero-point expansion."]}, "run_times": {"this_property": ["HSE06 single point with band energies (76 atoms, 16 k-points, bands at 4 k-points): 65 s on 32 vCPUs (AMD EPYC).", "r²SCAN single point, 2 runs (76 atoms): 9 s (12 k-points) and 22 s (54 k-points) on 16 vCPUs.", "r²SCAN single point with band energies, 2 runs (76 atoms, 12 k-points): 19 s (bands at 24 k-points) and 44 s (bands at 61 k-points) on 16 vCPUs (AMD EPYC).", "r²SCAN+SOC single point with band energies (76 atoms, 12 k-points, with a search for the band edges over many further k-points): 69 s on 16 vCPUs (AMD EPYC).", "Together these used 78 vCPU-minutes.", "Of these, the runs added for a study of the band edges with spin–orbit coupling (methods run: r²SCAN, r²SCAN+SOC) used 43 vCPU-minutes.", "A calculation may also rest on runs that weren't added for it."]}}